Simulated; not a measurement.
{"formula": "ScCo4Ge6", "space_group": "I-42m", "property": "relaxed structure and formation energy", "method": {"name": "r²SCAN", "program": "dft", "known_error": "On alloys and other crystals with few anions or none in our tests, it missed measured formation enthalpies by 0.05 eV per atom and volumes by 1.5% on average. Its competing phases and elements may have used any of our builds. Put on one zero, their energies agreed within 0.13 meV per atom in nine of ten, but about one magnetic run in fifty ended in another state."}, "notes": ["A learned potential took the relaxation's first steps, and DFT finished it. No distortion of lower symmetry was looked for, except any that an order of spins or orbitals brings, so the crystal may be unstable against one.", "The hull is built from a list of measured and predicted phases of these elements, in the same method. Most of those were relaxed by a learned potential and then loosely by DFT, which in a few left the potential's cell as it was.", "In our tests the cohesive energies of 22 transition metals missed by 0.4 eV per atom on average, and a compound carries its elements' errors in proportion.", "The states at the Fermi level are averaged over about 0.1 eV.", "A label such as Ge1 counts that element's sites, in the structure's order.", "The formation energy is relative to hcp Sc (ferromagnetic in r²SCAN, unlike the real metal; the moments lower that metal by about 40 meV per Sc atom), ferromagnetic fcc Co (lower in r²SCAN than its usual form) and diamond Ge.", "Our list of phases has no other structure of this formula, so none was compared.", "r²SCAN puts the magnetic metals Cr, Fe and Co too low in energy beside many of their compounds, so one that has been made can seem unstable, most of all where that element is among its competing phases. In our tests, the formation energies of CoSb, Co₂P, Zr₂Co, HfCo₂, FeGe, FeSi and Cr₃Si lay about 0.1 to 0.2 eV per atom above measured ones, but those of Pt's alloys with Cr or Fe (CrPt₃, FePt, FePt₃ and Fe₃Pt) lay about as far below."], "values": {"formation_energy_eV_per_atom": -0.236, "energy_above_hull_meV_per_atom": 14, "cohesive_energy_eV_per_atom": 4.44, "band_gap_eV": 0.0, "states_at_fermi_level_per_eV_per_atom": 0.46, "unenhanced_sommerfeld_coefficient_mJ_per_K2_per_mol_of_atoms": 1.09, "density_g_per_cm3": 7.4, "volume_Å3_per_atom": 14.61, "magnetic_order": "none", "dimensions_of_bonding": 3, "is_polar": false, "nearest_neighbours_Å": {"Co–Ge": 2.26, "Sc–Co": 2.85}, "neighbours": {"Sc": "4 Co at 2.85 Å and 12 Ge (4 at 2.92, 4 at 3.08 and 4 at 3.36 Å)", "Co": "6 Ge (1 at 2.26, 2 at 2.35 and 3 at 2.40 Å), 2 Co at 2.61 Å and 1 Sc at 2.85 Å", "Ge1": "4 Co at 2.35 Å, 4 Ge at 2.86 Å and 2 Sc at 3.08 Å", "Ge2": "4 Co (1 at 2.26 and 3 at 2.40 Å), 9 Ge (3 at 2.86 to 2.94 and 6 at 3.33 to 3.41 Å) and 2 Sc at 2.92 and 3.36 Å"}, "lowest_mixture_of_other_formulas": [{"formula": "CoGe", "space_group": "Pnma", "share_of_atoms": 0.409, "formation_energy_eV_per_atom": -0.104, "structure_is_by_analogy": true}, {"formula": "Sc4Co7Ge6", "space_group": "Im-3m", "share_of_atoms": 0.386, "formation_energy_eV_per_atom": -0.536, "structure_is_from": "the Materials Project"}, {"formula": "Ge", "share_of_atoms": 0.204}], "energy_above_that_mixture_meV_per_atom": 14}, "structure": {"cell": {"a": 6.153, "c": 8.492}, "sites": [["Sc", "2a", 0, 0, 0], ["Co", "8i", 0.1813, 0.1813, 0.4205], ["Ge", "4c", 0, 0.5, 0], ["Ge", "8i", 0.1689, 0.1689, 0.7025]], "relaxed_in": "r²SCAN", "before_relaxation": {"source": "a calculated one from the Alexandria database", "space_group": "I-42m", "cell": {"a": 6.203, "c": 8.599}, "sites": [["Sc", "2a", 0, 0, 0], ["Co", "8i", 0.1808, 0.1808, 0.421], ["Ge", "4c", 0, 0.5, 0], ["Ge", "8i", 0.17, 0.17, 0.7035]]}}, "notes_on_the_results": {"notes": ["The relaxed crystal is itself among the listed phases, one from Alexandria.", "No lower state came from starting with parallel or opposed spins. The first, coarse run had moments, which died in the relaxation."]}, "run_times": {"relaxation_and_ground_state": ["The learned potential PET-OMat, first guess at the structure, which DFT may not use (11 atoms): 8 s on 4 vCPUs (AMD EPYC).", "r²SCAN single point, 10 runs: from 6 s (11 atoms, 192 k-points, light settings) to 1.8 min (22 atoms, 96 k-points, spin-polarised, light settings) on 4 vCPUs, summing to 8.6 min.", "r²SCAN single point (11 atoms, 192 k-points, spin-polarised, light settings): 7 s on 16 vCPUs (AMD EPYC).", "r²SCAN relaxation (11 atoms, 6×6×6 k-mesh, spin-polarised, 6 steps): 1.7 min on 4 vCPUs (Intel Xeon Platinum 8375C).", "r²SCAN relaxation (11 atoms, 6×6×6 k-mesh, spin-polarised, 6 steps): 15 s on 16 vCPUs (AMD EPYC).", "r²SCAN single point with band energies (11 atoms, 7×7×7 k-mesh, bands at 145 k-points): 80 s on 4 vCPUs (Intel Xeon Platinum 8375C).", "Together these used 53 vCPU-minutes."]}}